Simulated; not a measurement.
{"formula": "YPt10Bi", "space_group": "Pmmm", "property": "band gap", "method": {"name": "HSE06, without phonons or spin–orbit coupling", "program": "dft", "known_error": "In our tests HSE06 closed several narrow gaps, of up to 0.3 eV, and an optical one of 0.75 eV. A zero can also be false where the real crystal has a lower symmetry."}, "values": {"band_gap_eV": 0.0, "band_gap_with_spin_orbit_eV": null}, "structure": {"cell": {"a": 4.454, "b": 5.321, "c": 9.202}, "sites": [["Y", "1a", 0, 0, 0], ["Pt", "1d", 0.5, 0, 0.5], ["Pt", "1f", 0.5, 0.5, 0], ["Pt", "2q", 0, 0, 0.334], ["Pt", "2r", 0, 0.5, 0.1672], ["Pt", "4v", 0.5, 0.2468, 0.2453], ["Bi", "1g", 0, 0.5, 0.5]], "relaxed_in": "r²SCAN", "starting_structure": "a calculated one from the Alexandria database"}, "ground_state": {"method": "r²SCAN", "program": "dft", "energy_above_hull_meV_per_atom": 48, "band_gap_eV": 0.0, "band_gap_with_spin_orbit_eV": 0.0, "magnetic_order": "none"}, "notes_on_the_results": {"notes": ["HSE06 with spin–orbit coupling wasn't run, since so plain a metal would have no gap with it either."]}, "run_times": {"this_property": ["HSE06 single point with band energies (12 atoms, 90 k-points, bands at 11 k-points): 64 s on 16 vCPUs (Intel Xeon)."]}}